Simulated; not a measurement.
{"property": "core-level binding energies and their shifts (XPS)", "surface": "AlN(0001), with three F for every four top Al atoms", "species": "SiH2Cl2 (dichlorosilane), adsorbed whole. 2 of its Cl are each bonded to 1 Al of the surface. Within the slab 8 Al–F bonds opened and 5 Al–F bonds formed.", "structure_from": "r²SCAN+rVV10 in our DFT code relaxed it, after a search with a learned potential. It's the lowest structure found in which the adsorbate stays whole, but the search also met a lower product of a reaction. In that functional it lies at -1.59 eV from the clean slab and the free adsorbate.", "series": ["Core levels after adsorption of the chlorosilanes on AlN(0001), with three F for every four top Al atoms, changing the number of Cl", "Core levels after adsorption of SiH2Cl2 on F-ended (0001) faces of semiconductors, changing the compound", "Core levels after adsorption of SiH2Cl2 on AlN(0001), changing how the surface is ended"], "slab": "The slab was cut from the bulk crystal, with 4 bilayers, and H on three in four of the back's N atoms, which fills its bands. The lowest 2 bilayers and those H are held. The top's arrangement is the lowest in DFT of several that annealing with the learned potential PET-MAD-S proposed. Here its cell has 48 N, 48 Al, 11 H, 9 F, Si and 2 Cl in all, on 1.00 nm², which makes 1.00 of the added species per nm². The slab is undoped, so the field of the crystal's spontaneous polarisation isn't screened by carriers. Its lowest empty level lies at its back, which narrows its gap and can take an adsorbate's electron. In the pattern that was calculated for this cell, two F in three lean into uneven bridges.", "definition": "A binding energy is the energy that takes one electron out of that atom's core shell, with the other electrons relaxed and the nuclei held, as in the main line of an X-ray photoelectron spectrum (XPS). It counts from the clean face's vacuum level, with the substrate's own lines held where they are on the clean face, as spectra are aligned in practice. A measured spectrum counts from the sample's Fermi level, and so lies several eV lower, so it's the distances between the lines here, the substrate's included, that compare with one. A shift is this line less the other, so that a positive one is a higher binding energy. Its initial-state part is the change in the depth of the shell's Kohn–Sham level without a hole, and its final-state part is the rest, which is negative where the hole is better screened. Satellites, multiplets and vibrations are left out.", "method": "Plane-wave PAW DFT in VASP 6.6.1, in r²SCAN, HSE06 and PBEsol, all on that one structure, with a cutoff of 450 eV, real-space projectors, Gaussian smearing of 0.05 eV, the Γ point, and the Coulomb kernel cut off across the vacuum. The PAW files are N_GW, Al_GW, H, F, Si_GW and Cl_GW. Each energy is the difference of two self-consistent total energies, with and without the hole (ΔSCF). The hole is spherical and has no spin, and the rest of the core is frozen. The runs have no spin. The electron leaves the slab. Our own classical correction turns the thin slab, with a hole in every cell, into a thick solid with one hole. It treats the hole as a charge in a layered dielectric (after Komsa and Pasquarello, Phys. Rev. Lett. 110, 095505, 2013), whose permittivity is the slab's own answer to a field in r²SCAN. With a hole the bands' fillings are held, with few or no empty bands, so VASP's warnings of too few bands and of their order are expected. The energy is minimised until a step gains under 3 meV, or for at most 16 steps (twice, if those still gain over 30), in PBEsol from the ground state's orbitals, and then in each other functional from the last one's. That aims at the state which grows out of the ground state, though where the hole pulls an empty level down, electrons can drift into it. Charges are Bader's, from critic2, and count the hole's own. They're only a rough guide to a shift, since a hole makes its atom's basin swell, and the border between two atoms of one element moves easily. So a species' gain of Bader electrons overstates what the hole draws from the slab, most of all where its atom is bonded to the surface. A bond here is a distance within about 0.4 Å of the sum of two covalent radii.", "scale": "The calculation gives only differences, so each functional is made to match one measured line of each element, which no shift depends on: Si 2p3/2 at 107.1 eV in SiH4 gas (our estimate from the 107.3 eV that Ozaki et al., 2016 give for Si 2p, which we take for the doublet's centre); Cl 2p3/2 at 207.39 eV in HCl gas (as given by Beach, 1985); Al 2p3/2 at 72.7 eV from the Fermi level in aluminium (as given by Preobrajenski et al., 2021), with HSE06 made to match r²SCAN on AlCl3 gas instead; F 1s at 694.31 eV in HF gas (as given by Beach, 1985); N 1s at 405.52 eV in NH3 gas (as given by Jana and Herbert, 2023). ", "known_errors": "Our lab check was on OH, water and small molecules on oxides, half of them on TiO₂. r²SCAN missed 14 measured shifts between two lines of one element in one sample by 0.30 eV on average, or 11% of their mean size (HSE06 by 0.31 eV and PBEsol by 0.29 eV), and by 1.1 at most, and had the right sign in 14 of the 14 of 0.2 eV or more. It missed 4 distances between lines of unlike elements by 0.34 eV on average, or 0.16% (HSE06 by 0.26 eV and PBEsol by 0.53 eV), and by 0.5 at most. That met our own marks. It had no case like this one, with such a species on this sort of substrate, so these values' errors may be larger. The scale of Al is set in a metallic crystal, and carries over to other materials less well. On such scales r²SCAN's binding energies of gases were off from measurements by -0.1 to +0.1 eV for Sn, -1.2 to -0.3 eV for Ti, -1.1 to -0.3 eV for Cr, +0.3 to +0.4 eV for Fe and +0.2 to +0.9 eV for Co (at most 0.3%), and no other element was tested. A distance between such a line and another element's has that error too, and shifts between like compounds should be surer. On the molecules by which we chose the PAW files, r²SCAN's shifts differed on average from those of all-electron PySCF, whose whole core relaxes, by 0.18 eV for Si (7%; 6 molecules; 0.11 eV in the final-state part alone), 0.09 eV for Cl (3%; 7 molecules; 0.03 eV in the final-state part alone), 0.15 eV for Al (6%; 6 molecules; 0.09 eV in the final-state part alone), 0.03 eV for F (3%; 8 molecules; 0.01 eV in the final-state part alone) and 0.04 eV for N (1%; 8 molecules; 0.02 eV in the final-state part alone). In tests on a few insulators and semiconductors, a line moved by 0.03 eV on average and 0.16 at most with the holes twice as far apart, at the same coverage (21 holes, in PBEsol); by 0.03 eV on average and 0.10 at most with a thicker slab (9 holes, in PBEsol); by 0.01 eV on average and 0.08 at most with a finer k-mesh (15 holes, in PBEsol); by 0.03 eV on average and 0.13 at most with a cutoff of 600 eV and exact projectors (9 holes, in r²SCAN). Between our thin slabs of one compound, the distance of the substrate's own lines from each other varies by up to about 0.4 eV (0.7 in SrTiO₃). No shift of a surface species from a free molecule was checked against measurements, and such a one also has the error of the face's vacuum level. The lines are for this coverage, and include the field of the species in the other cells. In three PBEsol tests outside metals, a quarter of the coverage moved a line by 0.14 to 0.37 eV, or 14 to 27% of the species' change to the vacuum level. A line also depends on its structure: bonds 0.02 Å shorter moved one molecule's Hf 4f by 0.22 eV.", "substrate": {"about": "Its own lines are of a hole on one atom near the clean slab's middle, which is only 5 Å under its outermost atoms, moved by their initial-state shifts to the mean of that element's atoms there.", "doubt": "This polar slab has a field of its own, which tilted the inner levels by about 0.38 eV a bilayer in a PBEsol test of one ending. That lowers the top's lines against the substrate's own by roughly 0.55 eV, which isn't taken out, and can be most of a shift.", "binding_energy_eV": {"Al 2p3/2": {"r²SCAN": 80.04, "HSE06": 80.06, "PBEsol": 79.88}, "N 1s": {"r²SCAN": 403.33, "HSE06": 403.48, "PBEsol": 403.47}}, "standard_deviation_of_those_atoms'_levels_in_r²SCAN_eV": {"Al": 0.25, "N": 0.09}, "electronic_permittivity_in_the_slab's_middle_in_r²SCAN": 4.3, "change_of_the_vacuum_level_from_the_clean_face's_in_r²SCAN_eV": 0.26}, "lines": [{"line": "Si 2p3/2", "atom": "Si1", "which_is": "Si in SiH2Cl2, bonded to 2 H and 2 Cl", "atoms_like_it_with_itself": 1, "bond_lengths_ang": {"H": [1.46, 1.47], "Cl": [2.09, 2.1]}, "height_over_the_clean_face's_outermost_heavy_atom_ang": 1.6, "binding_energy_eV": {"r²SCAN": 108.92, "HSE06": 109.02, "PBEsol": 108.77}, "shifts": [{"from": "free SiH2Cl2's Si bonded to 2 H and 2 Cl", "eV": {"r²SCAN": 0.07, "HSE06": 0.14, "PBEsol": 0.04}, "initial-state_part_in_r²SCAN_eV": 1.31, "final-state_part_in_r²SCAN_eV": -1.24}], "in_r²SCAN": {"bader_charge_without_and_with_the_hole_e": [2.7, 1.93], "species'_gain_of_bader_electrons_with_the_hole": 0.18, "correction_for_the_hole's_images_already_included_eV": 3.57}}, {"line": "Cl 2p3/2", "atom": "Cl2", "which_is": "Cl in SiH2Cl2, bonded to Si, and to Al of the surface", "atoms_like_it_with_itself": 2, "bond_lengths_ang": {"Si": [2.09], "surface Al": [2.36]}, "height_over_the_clean_face's_outermost_heavy_atom_ang": 0.5, "binding_energy_eV": {"r²SCAN": 206.83, "HSE06": 206.85, "PBEsol": 206.78}, "shifts": [{"from": "free SiH2Cl2's Cl bonded to Si", "eV": {"r²SCAN": 0.38, "HSE06": 0.42, "PBEsol": 0.32}, "initial-state_part_in_r²SCAN_eV": 1.88, "final-state_part_in_r²SCAN_eV": -1.5}], "in_r²SCAN": {"bader_charge_without_and_with_the_hole_e": [-0.74, -0.03], "species'_gain_of_bader_electrons_with_the_hole": 0.16, "correction_for_the_hole's_images_already_included_eV": 3.41}}, {"line": "Al 2p3/2", "atom": "Al3", "which_is": "surface Al bonded to 3 N, and to Cl of the species", "atoms_like_it_with_itself": 2, "bond_lengths_ang": {"N": [1.85, 1.85, 1.87], "species Cl": [2.36]}, "height_over_the_clean_face's_outermost_heavy_atom_ang": -1.8, "binding_energy_eV": {"r²SCAN": 80.43, "HSE06": 80.46, "PBEsol": 80.24}, "shifts": [{"from": "the substrate's own line", "eV": {"r²SCAN": 0.39, "HSE06": 0.4, "PBEsol": 0.36}, "initial-state_part_in_r²SCAN_eV": 0.29, "final-state_part_in_r²SCAN_eV": 0.1}], "in_r²SCAN": {"bader_charge_without_and_with_the_hole_e": [2.39, 2.62], "correction_for_the_hole's_images_already_included_eV": 3.09}}, {"line": "F 1s", "atom": "F4", "which_is": "surface F bonded to Al", "atoms_like_it_with_itself": 7, "bond_lengths_ang": {"Al": [1.65]}, "height_over_the_clean_face's_outermost_heavy_atom_ang": -0.1, "binding_energy_eV": {"r²SCAN": 690.06, "HSE06": 690.0, "PBEsol": 690.06}, "in_r²SCAN": {"bader_charge_without_and_with_the_hole_e": [-0.84, 0.0], "range_of_the_like_atoms'_initial-state_shifts_from_this_one_eV": [-0.17, 0.65], "correction_for_the_hole's_images_already_included_eV": 3.25}}, {"line": "Al 2p3/2", "atom": "Al5", "which_is": "surface Al bonded to F and 3 N", "atoms_like_it_with_itself": 5, "bond_lengths_ang": {"F": [1.65], "N": [1.89, 1.91, 1.91]}, "height_over_the_clean_face's_outermost_heavy_atom_ang": -1.7, "binding_energy_eV": {"r²SCAN": 79.67, "HSE06": 79.69, "PBEsol": 79.5}, "shifts": [{"from": "the substrate's own line", "eV": {"r²SCAN": -0.37, "HSE06": -0.37, "PBEsol": -0.38}, "initial-state_part_in_r²SCAN_eV": -0.8, "final-state_part_in_r²SCAN_eV": 0.43}], "in_r²SCAN": {"bader_charge_without_and_with_the_hole_e": [2.43, 2.79], "range_of_the_like_atoms'_initial-state_shifts_from_this_one_eV": [-0.16, 0.24], "correction_for_the_hole's_images_already_included_eV": 3.07}}, {"line": "Al 2p3/2", "atom": "Al6", "which_is": "surface Al bonded to 3 N", "atoms_like_it_with_itself": 1, "bond_lengths_ang": {"N": [1.82, 1.83, 1.83]}, "height_over_the_clean_face's_outermost_heavy_atom_ang": -2.0, "binding_energy_eV": {"r²SCAN": 80.73, "HSE06": 80.81, "PBEsol": 80.56}, "shifts": [{"from": "the substrate's own line", "eV": {"r²SCAN": 0.69, "HSE06": 0.75, "PBEsol": 0.68}, "initial-state_part_in_r²SCAN_eV": 0.48, "final-state_part_in_r²SCAN_eV": 0.21}], "in_r²SCAN": {"bader_charge_without_and_with_the_hole_e": [2.37, 2.58], "correction_for_the_hole's_images_already_included_eV": 3.0}}], "agreement_of_the_functionals": {"shifts_whose_sign_they_agree_on": 4, "shifts_whose_sign_they_disagree_on": 0, "other_shifts_within_0.1_eV_of_zero_in_one_or_more": 1, "their_mean_span": "0.06 eV, or 16% of the shifts' mean size"}, "clean_face's_top_atoms'_binding_energies_in_r²SCAN_eV": ["F bonded to Al, 0.0 Å deep: 690.78", "Al bonded to 3 N and 2 F, 1.7 Å deep: 81.33", "F bonded to 2 Al, 0.5 Å deep: 692.13", "Al bonded to F and 3 N, 1.7 Å deep: 80.08", "Al bonded to F and 3 N, 1.8 Å deep: 80.69"], "structure": {"about": "In Å, with z along the outward normal. The atoms with lines are numbered, and the rest of the species and the slab's nearest atoms follow.", "cell_ang": [[10.752, 0.0, 0.0], [-5.376, 9.311, 0.0], [0.0, 0.0, 24.0]], "atoms": ["Si1 0.00 0.00 0.00", "Cl2 1.64 -0.67 -1.11", "Al3 1.44 -0.64 -3.47", "F4 4.13 -2.16 -1.70", "Al5 -3.96 -0.62 -3.34", "Al6 -3.95 -3.71 -3.65", "H -0.65 -1.15 0.62", "H 0.57 1.01 0.90", "Cl -1.42 1.07 -1.11", "Al 4.10 -2.19 -3.35", "F -3.85 -0.81 -1.70", "N -4.85 -2.17 -4.00", "N -4.83 -5.28 -3.97", "N -2.15 -3.69 -3.98", "N 3.22 -0.62 -3.98", "N 0.54 -2.17 -3.99", "N 0.53 0.92 -3.95", "N -4.84 0.92 -3.98", "N -2.16 -0.61 -3.99", "Al -1.28 0.94 -3.47", "F -1.13 -1.94 -1.70", "N -3.95 -3.73 -6.46", "F -3.86 2.43 -1.69", "Al -4.85 -5.30 -5.87", "Al -2.13 -3.72 -5.88", "Al -4.86 -2.15 -5.88", "N 3.22 -3.73 -3.99", "F 4.09 0.94 -1.69", "Al 3.23 -0.61 -5.86", "Al 0.54 -2.18 -5.86", "N 1.43 -0.62 -6.47", "Al 0.53 0.93 -5.86", "F 1.33 2.39 -1.67"]}, "run_times": ["the ground state of a slab in VASP, in PBEsol and then r²SCAN and then HSE06, with its answer to a field (119 atoms): 831 s on 16 vCPUs (AMD EPYC).", "a core hole of a slab in VASP, in PBEsol and then r²SCAN and then HSE06, 6 runs (119 atoms): 320 to 578 s each on 16 vCPUs (AMD EPYC, Intel Xeon)."]}